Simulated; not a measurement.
{"material": "amorphous La₅₀Nb₃₇Ba₁₃ oxide", "nominal_atomic_percent": {"Ba": 4.63, "La": 17.83, "Nb": 13.19, "O": 64.35}, "how_its_cells_were_made": "The learned potential PET-MAD-S 1.6 cooled 6 melts of about 99 atoms (starting temperature 3900 to 4400 K) at 86 to 98 K/ps, with its pressure corrected to DFT's, to 45% of their starting temperature, and then to 300 K in a few ps. VASP, in r²SCAN+rVV10 without spin, then relaxed each glass's atoms and volume at 0 K. Springs kept the hot anions from pairing. So fast a quench leaves more disorder than a real glass has, and the composition may really crystallise or unmix.", "cell": "Number 4 of 6. One cell's values scatter about the glass's.", "atoms_in_the_cell": {"Ba": 4, "La": 17, "Nb": 13, "O": 62}, "structure": {"method": "A learned potential's quench, last relaxed in r²SCAN+rVV10 by our DFT code.", "cubic_cell_side_angstrom": 11.357, "positions_angstrom": {"Ba": [[5.17, 3.44, 3.57], [3.06, 0.1, 4.36], [1.93, 8.53, 7.9], [6.6, 5.61, 0.88]], "La": [[3.6, 9.38, 0.66], [4.99, 1.9, 6.91], [10.34, 0.29, 4.5], [7.51, 6.48, 4.97], [4.48, 3.31, 10.11], [1.69, 6.1, 0.81], [4.05, 5.45, 6.75], [4.13, 7.44, 3.85], [6.37, 8.6, 7.77], [10.72, 10.18, 10.44], [9.72, 7.59, 1.8], [7.69, 0.69, 8.94], [8.64, 1.14, 1.55], [1.43, 1.69, 1.07], [10.17, 3.65, 10.5], [10.3, 3.76, 6.61], [9.82, 8.96, 6.92]], "Nb": [[3.03, 0.34, 9.16], [0.78, 9.79, 2.25], [0.86, 6.31, 4.84], [4.22, 6.81, 9.91], [7.28, 4.37, 8.17], [9.66, 6.79, 9.57], [5.41, 1.04, 1.12], [10.05, 4.05, 2.66], [1.49, 4.38, 8.59], [7.22, 9.26, 0.13], [6.64, 10.67, 5.01], [1.89, 3.45, 4.66], [0.54, 0.84, 7.25]], "O": [[3.35, 10.0, 9.69], [0.66, 0.29, 2.9], [3.97, 5.34, 11.13], [8.46, 7.45, 8.11], [8.34, 4.99, 6.66], [1.01, 1.88, 5.51], [10.93, 5.17, 8.62], [5.53, 0.89, 4.9], [8.1, 11.19, 3.96], [0.36, 10.53, 6.22], [10.73, 6.97, 5.72], [2.4, 2.6, 3.11], [10.95, 8.08, 8.93], [0.32, 8.44, 0.91], [0.58, 6.75, 3.05], [10.47, 6.03, 11.23], [7.01, 9.84, 9.69], [8.82, 3.59, 1.23], [2.38, 9.35, 3.03], [2.26, 7.39, 5.54], [4.82, 0.84, 9.02], [6.9, 1.24, 11.2], [5.61, 5.38, 8.93], [9.1, 5.63, 3.1], [5.83, 10.31, 0.86], [6.46, 1.38, 2.53], [10.13, 1.28, 6.64], [2.72, 0.6, 7.22], [5.57, 7.81, 10.77], [2.56, 5.93, 8.63], [2.67, 7.65, 10.53], [4.31, 7.67, 8.18], [1.31, 10.7, 0.58], [0.04, 4.37, 4.31], [8.74, 10.3, 0.63], [7.38, 7.94, 1.52], [10.45, 1.35, 0.01], [1.38, 4.09, 10.44], [8.8, 3.08, 8.45], [10.52, 9.46, 3.2], [8.26, 5.29, 9.71], [0.95, 11.27, 8.91], [5.95, 5.85, 3.4], [3.51, 7.29, 1.71], [5.98, 4.07, 6.55], [3.52, 3.12, 5.54], [6.36, 2.8, 8.74], [1.31, 4.75, 6.44], [5.57, 7.03, 5.93], [4.8, 2.84, 1.01], [3.74, 0.33, 1.69], [2.69, 5.21, 4.17], [8.91, 8.06, 10.76], [3.16, 3.42, 8.2], [9.52, 10.62, 8.55], [0.17, 3.94, 1.54], [5.27, 9.6, 4.36], [6.62, 11.04, 6.95], [9.67, 2.41, 3.51], [2.78, 1.58, 10.54], [7.74, 8.96, 5.7], [0.49, 2.61, 8.18]]}}, "density": {"method": "The volume that VASP's r²SCAN+rVV10 gave after the learned potential's quench.", "known_error": "It was 4% from the measured density (root mean square) in 45 oxide glasses and dense films.", "g_per_cm3": 5.79}, "thermal_conductivity": {"method": "Calculated by the harmonic theory of Allen and Feldman, in r²SCAN+rVV10 without spin, by our plane-wave PAW DFT code. That relaxed the cell's atoms again at its volume, to 0.003 eV/Å, and found its force constants by perturbation theory, at 500 eV and Γ. They were interpolated to 4×4×4 wavevectors, with the long-ranged forces of the Born charges. A mode's diffusivity sums its couplings to the others by the heat flux, and we gave that sum's delta function a Gaussian's standard deviation of 0.94 meV, which is four spacings of the lower half of the modes. The modes have Bose–Einstein statistics, and the structure is frozen at every temperature. Anharmonicity, the long free paths of sound waves, any electrons' heat and a film's interfaces are left out.", "known_error": "It usually reads low, and it failed its check on films. For about 55 bulk oxide glasses at room temperature, it gave a median 0.8 of the measured value, and 0.65 to 1.1 for eight in ten. About a quarter of those were measured as diffusivities, which we multiplied by our own heat capacities. For 19 oxide and nitride films the median was 0.8 too, but that range was 0.5 to 1.6, and it predicted the changes between one laboratory's films no better than assuming none. In–Zn and In–Ga–Zn oxides read 0.45 to 0.75, and no oxide of Hf or Zr could be checked. Other temperatures are nearly unchecked, and the cold values can be much lower still, as Si₃N₄'s was at 100 K.", "cautions": ["Some of these results are doubtful; see the notes after them."], "at_300_k_w_per_m_k": 0.701, "along_x_y_and_z_at_300_k_w_per_m_k": [0.691, 0.704, 0.708], "by_temperature_w_per_m_k": {"100 K": 0.381, "150 K": 0.507, "200 K": 0.596, "250 K": 0.657, "300 K": 0.701, "400 K": 0.755, "500 K": 0.784, "600 K": 0.802}, "notes_on_the_results": {"cautions": ["In this cell, some interpolated modes away from Γ are imaginary, and are left out."]}}, "dielectric_response": {"method": "Perturbation theory in r²SCAN+rVV10 by our DFT code, on a shifted 2×2×2 mesh, with the ions' part from the harmonic modes at Γ. One soft mode can dominate that part in a cell.", "known_error": "These weren't themselves checked against measurements. In 356 oxide cells both constants were a median 2% above those of a method in VASP, whose static constant erred by about 25% against measured oxides. That one was 1.6 to 1.8 times too high for five of nine films with much La or Zr, and only 0.4 to 0.6 of the four highest measured constants, those of Nb₂O₅, SrTa₂O₆, LaLuO₃ and a bismuth borate.", "electronic_dielectric_constant": 4.37, "static_dielectric_constant": 27.1, "mean_born_charges_e": {"Ba": 2.84, "La": 4.24, "Nb": 5.63, "O": -2.53}}, "run_times": ["r²SCAN+rVV10 relaxation, perturbation theory with a field and Allen–Feldman sums in our DFT code (96 atoms): 728 s on 16 vCPUs (AMD EPYC)."]}